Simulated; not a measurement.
{"formula": "Sc5InGa3", "space_group": "P6_3/mcm", "property": "relaxed structure and formation energy", "method": {"name": "r²SCAN", "program": "dft", "known_error": "On alloys and other crystals with few anions or none in our tests, it missed measured formation enthalpies by 0.05 eV per atom and volumes by 1.5% on average. Its competing phases and elements may have used any of our builds. Put on one zero, their energies agreed within 0.13 meV per atom in nine of ten, but about one magnetic run in fifty ended in another state."}, "notes": ["A learned potential took the relaxation's first steps, and DFT finished it. No distortion of lower symmetry was looked for, except any that an order of spins or orbitals brings, so the crystal may be unstable against one.", "The hull is built from a list of measured and predicted phases of these elements, in the same method. Most of those were relaxed by a learned potential and then loosely by DFT, which in a few left the potential's cell as it was.", "In our tests the cohesive energies of 22 transition metals missed by 0.4 eV per atom on average, and a compound carries its elements' errors in proportion.", "The states at the Fermi level are averaged over about 0.1 eV.", "A label such as Sc1 counts that element's sites, in the structure's order.", "The formation energy is relative to hcp Sc (ferromagnetic in r²SCAN, unlike the real metal; the moments lower that metal by about 40 meV per Sc atom), tetragonal In and α-Ga.", "Our list of phases has no other structure of this formula, so none was compared."], "caution": "Some of these results are doubtful; see the notes after them.", "structure": {"cell": {"a": 8.37, "c": 6.059}, "sites": [["Sc", "4d", "1/3", "2/3", 0], ["Sc", "6g", 0.3015, 0, 0.25], ["In", "2b", 0, 0, 0], ["Ga", "6g", 0.6318, 0, 0.25]], "relaxed_in": "r²SCAN", "before_relaxation": {"source": "a calculated one from the Alexandria database", "space_group": "P6_3/mcm", "cell": {"a": 8.405, "c": 6.07}, "sites": [["Sc", "4d", "1/3", "2/3", 0], ["Sc", "6g", 0.3036, 0, 0.25], ["In", "2b", 0, 0, 0], ["Ga", "6g", 0.6331, 0, 0.25]]}}, "values": {"formation_energy_eV_per_atom": -0.559, "energy_above_hull_meV_per_atom": 74, "cohesive_energy_eV_per_atom": 4.01, "band_gap_eV": 0.0, "states_at_fermi_level_per_eV_per_atom": 0.72, "unenhanced_sommerfeld_coefficient_mJ_per_K2_per_mol_of_atoms": 1.69, "density_g_per_cm3": 4.96, "volume_Å3_per_atom": 20.42, "magnetic_order": "ferromagnetic", "kind_of_order_is_decided_in_this_method": false, "net_moment_μB_per_formula_unit": 0.83, "dimensions_of_bonding": 3, "is_polar": false, "nearest_neighbours_Å": {"Sc–Ga": 2.77, "Sc–In": 2.94, "Sc–Sc": 3.03}, "neighbours": {"Sc1": "8 Sc (2 at 3.03 and 6 at 3.30 Å) and 6 Ga at 3.06 Å", "Sc2": "5 Ga (1 at 2.77, 2 at 2.84 and 2 at 3.08 Å), 2 In at 2.94 Å and 4 Sc at 3.30 Å", "In": "6 Sc at 2.94 Å, 2 In at 3.03 Å and 6 Ga at 3.43 Å", "Ga": "9 Sc at 2.77 to 3.08 Å and 2 In at 3.43 Å"}, "shortest_distances_of_other_pairs_Å": {"Ga–Ga": 3.75}, "lowest_mixture_of_other_formulas": [{"formula": "Sc3Ga2", "space_group": "I4/mcm", "share_of_atoms": 0.556, "formation_energy_eV_per_atom": -0.643, "structure_is_from": "the Materials Project"}, {"formula": "ScGa", "space_group": "Cmcm", "share_of_atoms": 0.222, "formation_energy_eV_per_atom": -0.683, "structure_is_from": "the Materials Project"}, {"formula": "ScIn", "space_group": "P4/mmm", "share_of_atoms": 0.222, "formation_energy_eV_per_atom": -0.556, "structure_is_from": "the Materials Project"}], "energy_above_that_mixture_meV_per_atom": 74}, "notes_on_the_results": {"notes": ["The magnetic order is undecided, since the lowest states are too close to rank with confidence. DFT often gives a metal weak moments that the real one lacks, so this one's may not be real."]}, "run_times": {"relaxation_and_ground_state": ["The learned potential PET-MAD, first guess at the structure, which DFT may not use (18 atoms): 13 s on 4 vCPUs (AMD EPYC).", "r²SCAN single point, 3 runs (18 atoms): from 20 s (175 k-points, light settings) to 38 s (288 k-points) on 4 vCPUs, summing to 93 s.", "r²SCAN single point, 19 runs (spin-polarised): from 14 s (18 atoms, 175 k-points, light settings) to 4.3 min (36 atoms, 144 k-points, light settings) on 16 vCPUs, summing to 29 min.", "r²SCAN relaxation (18 atoms, 150 k-points, spin-polarised, 5 steps): 28 s on 16 vCPUs (AMD EPYC).", "r²SCAN single point with band energies (18 atoms, 288 k-points, bands at 78 k-points, spin-polarised): 38 s on 16 vCPUs (AMD EPYC).", "Together these used 8.2 vCPU-hours."]}}